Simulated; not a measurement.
{"series": "Interstitials at the 30° Shockley partial (Sb core) in GaSb", "what_changes": "the defect", "about": "These values are gathered from the members' own records, and the series may have further members that aren't given here. A pair of members is compared in the methods that have both. The methods disagree on it if two put it in opposite orders, each by more than any stated margin, and it's otherwise too close to tell if one is within that margin. Signs are counted likewise. A percentage is null where the mean size is within the margin. Agreement between methods doesn't show that they're right.", "quantities": [{"quantity": "the binding energy at the best place found, with the Fermi level at mid-gap unless a note says otherwise, in eV (positive for attraction)", "methods_and_checks": ["Plane-wave PAW DFT, on periodic arrays of dislocations 1 to 4 nm apart. r²SCAN relaxed the structures, and the other methods are single points. This kind of calculation missed its small check against measurements. In Si, r²SCAN binds neutral O 44% and neutral B 90% more strongly than measured, and neutral Au 53% more weakly, though measurements average over sites. A weaker check of sites, mostly against images of nitride alloys, passed with 9 of 10: in eight cases in GaN, AlN and diamond (four from one experiment) r²SCAN puts the solute on the observed side of the core, as its size alone would, and in GaN it picks the dislocation that gathers more Al, but not the one that gathers more Mg. Binding energies in other hosts, and the charge levels, are unchecked."], "members": [{"member": "H", "note": "Its charge is −1 at the core and +1 in the perfect crystal. Its record lists doubts.", "r²SCAN": 0.95, "HSE06": 0.94, "dielectric-dependent r²SCAN hybrid": 0.99}, {"member": "Li", "note": "Its charge is −1 at the core and +1 in the perfect crystal. Its record lists doubts.", "r²SCAN": 0.28, "HSE06": 0.2, "dielectric-dependent r²SCAN hybrid": 0.3}, {"member": "Be", "note": "Its record lists doubts.", "r²SCAN": 0.84, "HSE06": 0.72, "dielectric-dependent r²SCAN hybrid": 0.9}, {"member": "O", "note": "Its record lists doubts.", "r²SCAN": 0.61, "HSE06": 0.61, "dielectric-dependent r²SCAN hybrid": 0.62}, {"member": "F", "note": "Its charge is −1 at the core and −1 in the perfect crystal. Its record lists doubts.", "r²SCAN": 0.81, "HSE06": 0.84, "dielectric-dependent r²SCAN hybrid": 0.83}, {"member": "Ni", "note": "Its charge is −1 at the core and 0 in the perfect crystal. Its record lists doubts.", "r²SCAN": 0.84, "HSE06": 0.76, "dielectric-dependent r²SCAN hybrid": 0.82}, {"member": "Cu", "note": "Its charge is −1 at the core and +1 in the perfect crystal. Its record lists doubts.", "r²SCAN": 0.9, "HSE06": 0.84, "dielectric-dependent r²SCAN hybrid": 0.92}, {"member": "Zn", "note": "Its record lists doubts.", "r²SCAN": 1.11, "HSE06": 1.05, "dielectric-dependent r²SCAN hybrid": 1.16}], "agreement": {"margin": 0.03, "all methods": {"on_each_member's_sign": {"agree": 8, "disagree": 0}, "on_each_pair's_order": {"agree": 23, "disagree": 2, "too_close_to_tell": 3}}, "HSE06 against r²SCAN": {"on_each_member's_sign": {"agree": 8, "disagree": 0}, "on_each_pair's_order": {"agree": 24, "disagree": 0, "too_close_to_tell": 4}, "mean_difference": -0.0475, "mean_absolute_difference_as_percent_of_the_mean_size": 6.9, "mean_absolute_difference_in_changes_between_members_as_percent_of_their_mean_size": 21.3}, "dielectric-dependent r²SCAN hybrid against r²SCAN": {"on_each_member's_sign": {"agree": 8, "disagree": 0}, "on_each_pair's_order": {"agree": 24, "disagree": 0, "too_close_to_tell": 4}, "mean_difference": 0.025, "mean_absolute_difference_as_percent_of_the_mean_size": 3.8, "mean_absolute_difference_in_changes_between_members_as_percent_of_their_mean_size": 10.5}}}]}